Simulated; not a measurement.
{"title": "H₂O breaking the Si–C back bond of (*C)₃Si(OH), on 4H-SiC(0001), with one OH on each top Si atom", "sort": "cleavage of a back bond", "process": "chemical etching, by neutral molecules or atoms in a vacuum, with no ions, light or solvent", "equation": "(*C)₃Si(OH) + H₂O(g) → (*C)₂Si(OH)₂ + *CH", "notation": "A star marks an atom that is bound to the rest of the solid, a dot a dangling bond, and (g) one molecule or atom in the gas.", "surface": "4H-SiC(0001), with one OH on each top Si atom.", "molecules": ["H₂O, water"], "series": [{"series": "A molecule breaks one of a surface atom's bonds (the proton's relay: none; the surface: 4H-SiC(0001), with one OH on each top Si atom; the site: 1; the bond: to *C (a back bond); the atom's end groups: (OH); the atom's bonds to the solid: 3)", "what_changes": "the etchant", "here": "H₂O"}, {"series": "A molecule breaks one of a surface atom's bonds (the etchant: H₂O; the surface: 4H-SiC(0001), with one OH on each top Si atom; the site: 1; the bond: to *C (a back bond); the atom's end groups: (OH); the atom's bonds to the solid: 3)", "what_changes": "the proton's relay", "here": "none"}, {"series": "A molecule breaks one of a surface atom's bonds (the etchant: H₂O; the proton's relay: none; the atom's end groups: (OH); the atom's bonds to the solid: 3; the kind of bond: one to the solid)", "what_changes": "the surface and its site, and where an atom has unlike bonds the one that breaks", "here": "4H-SiC(0001), with one OH on each top Si atom; site 1; (*C)₃Si(OH); bond to *C (a back bond)"}], "method": {"slab": "The slab was cut from the bulk crystal, with 4 bilayers and an H-capped back. The lowest bilayer and its H are held. The best arrangements from annealing with the learned potential PET-MAD-S were at most 0.01 eV lower in DFT. For this record DFT relaxed all but the 36 held atoms of the slab's 132 (Si₄₈C₄₈H₂₄O₁₂), in a periodic cell of 10.65 by 10.65 Å at 120° (0.98 nm²) that is 27.5 Å high. The cell's sides and the held atoms' places were set beforehand, with our DFT code, another plane-wave PAW code.", "dft": "Plane-wave PAW DFT in VASP 6.6.1, with a cutoff of 500 eV, the Γ point alone, Gaussian smearing of 0.01 eV and a dipole correction. Each gas is one molecule in a box, at the same cutoff. The PAW datasets are VASP's C_GW_new, H_GW, O_GW_new and Si, whose projectors are applied in real space on slabs. Structures were converged on r²SCAN+rVV10's own forces, to 0.03 eV/Å unless a doubt says otherwise, by our optimiser, in which a learned potential only chooses the next point. Each energy is then a single point from a fresh start, with its total moment held at a whole number. Where a closed shell on a slab had orbitals that polarise easily, or a narrow gap, a start with opposed moments was tried too, and a triplet if that won, if the gap was narrow or, in r²SCAN+rVV10, if one atom had filled and empty levels close together. A molecule with a small gap was tried at other total moments. Other methods began from r²SCAN+rVV10's moments, and on a slab kept an open shell's total. The lowest state is given, and that search can miss a lower one. The values in HSE06-D3(BJ), rev-vdW-DF2 and RPBE are such single points on r²SCAN+rVV10's structures, and not those methods' own minima or saddles. RPBE has no dispersion term, so can put a state that dispersion binds, as it does a large adsorbed molecule, far too high. The values on a finer k-mesh are single points on the same structures. Short launches in RPBE start each run, seed its spins, and print the charges of r²SCAN+rVV10's orbitals, which they then hold still. Their energies and forces, of which VASP can warn, aren't used. HSE06's exact exchange is on VASP's coarser grid (PRECFOCK = Fast), which by an estimate puts about 1% of such cases off by 0.02 to 0.05 eV, or over 10% of a small value.", "search": "Paths were searched with the potential PET-MAD (PET-MAD-S 1.6, learned from r²SCAN without spin), with D3(BJ) added. From 3 choices of reacting atoms it relaxed 179 poses with the bonds half made, tried to climb from 26 of them to saddles, and drove the bonds from 16 other starts, and found 38 paths, repeats included. 5 of the lowest paths were then tried in DFT. The record gives one that runs downhill from the gas if there is one, and otherwise the lowest, preferring those without side reactions. Each saddle has a negative curvature in DFT, and was followed down on both sides. A lower path, or another reaction altogether, may exist. Any barrier between the gas and the path's start wasn't searched for in DFT. Beside those counts, a second search from 40 new starts, with another learned potential, offered DFT two further paths. The lowest product was also sought by a second search, from new starts.", "clusters": "A value “on a cluster” is the slab's in HSE06-D3(BJ), plus the named method's less HSE06-D3(BJ)'s on C6H26O4Si6, which is cut from each structure around the reacting atoms, with H on its 21 cut bonds. A gas is its own cluster. Those runs are PySCF's, all-electron and scalar-relativistic (X2C), with density fitting and no counterpoise correction. The functionals are in x2c-TZVPPall with added diffuse functions, and the VV10 and rVV10 terms are evaluated on densities that were converged without them. Whatever the cluster leaves out, such as most of a molecule's binding by dispersion, stays the hybrid's. As a test of the cut, the change from r²SCAN+rVV10 to HSE06-D3(BJ) in the reaction energy differs by 0.02 eV between cluster and slab, or 1% of that value. In six steps of deposition, ωB97M-V's values on a cluster lay a mean 0.07 eV (6%) from its values on the whole slab in our DFT code, mostly binding more, and 0.19 eV (25%) for one adsorption.", "zero_point_terms": "They are harmonic, from the vibrations of 12 atoms at and around the reacting bonds, with all the others held. DFT's are from central differences of 0.03 Å, which soften the turning of an X–H, so that a free H₂'s or HF's reads up to about 200i cm⁻¹. "}, "known_errors": ["Where 17 saddles from the same search were set against experiments, mostly for small molecules on silicon and metals, r²SCAN+rVV10's energy from the gas was off by 0.38 eV on average (70% of their mean size), and too low in 16. Against seven measured activation energies of eliminations from silanes, halodisilanes and germanes in the gas, r²SCAN+rVV10 with zero-point terms was off by 0.18 eV on average (8%), and missed our mark on the changes between like reactions (0.28 eV off, or about 100% of their mean size). On those molecules ωB97M-V (7%) and CCSD(T) (5%) met our marks. The highest step of one atom's removal didn't predict the measured activation energies of eight whole etches of Si and SiO₂, and missed our mark. Three of those, all by halogens or their atoms, had a stage for which no path to a stable product was found, and the other five were off by 0.8 eV on average (about 80%). These checks, and any counts of repeated searches, are from calculations in our DFT code, another code. The quickest 26 of 28 steps that were searched afresh in both codes had the same sort of outcome, though in one a search found only a part of the path. Their r²SCAN+rVV10 barriers and other energies differed by a mean 0.018 eV (under 2%), and by at most 0.05 eV but for two reaction energies (0.13 and 0.28 eV), whose searches probably found different products. The other 2 weren't compared.", "In a random 44 steps with a whole barrier, a harder search from another seed moved that by a mean 0.04 eV (3%), and lowered no highest saddle by over 0.05 eV, but in two it found only a barrier 0.3 or 0.5 eV (5 or 48%) higher. Of eight with a partial or stray path, it lowered one by 1.05 eV (75% of those barriers' mean). Of 11 with no barrier, it gave a saddle in one. ", "Energies are electronic ones, extrapolated to no smearing, with no zero-point, thermal or entropy terms and no spin–orbit coupling. They hold for this slab and coverage, and the slab's size wasn't varied for this case."], "doubts": ["The full, ordered layer is an idealised ending. It ends on a hexagonally stacked bilayer, which is one of this polytype's two sorts of terrace.", "Some of these results are doubtful; see the notes after them."], "reacting_bonds": {"mechanism_searched": "The reacting Si atom gains OH, and the C atom from which it parts gains H.", "site_and_mechanism": "directly", "bonds_to_form": ["Si85–O133", "C83–H134"], "bonds_to_break": ["O133–H134", "Si85–C83"]}, "outcome": "One saddle was found on the path.", "values": [{"quantity": "barrier, for a later part of the step", "definition": "The energy of the saddle less that of the adsorbed complex. The path itself starts 1.97 eV above the latter, and no barrier between those two was calculated.", "eV": {"r²SCAN+rVV10": 3.44, "HSE06-D3(BJ)": 3.45, "rev-vdW-DF2": 3.45, "RPBE": 4.04, "ωB97M-V on a cluster": 3.53, "r²SCAN+rVV10 on a finer k-mesh": 3.43}, "agreement": "The slab's 3 methods with dispersion span 0.01 eV, or 0% of r²SCAN+rVV10's value.", "zero_point_term_to_add_eV": {"r²SCAN+rVV10": -0.09}}, {"quantity": "saddle's energy from the gas, for a later part of the step", "definition": "The energy of the saddle less that of the reactants apart. It's negative where the saddle lies below the gas's level.", "eV": {"r²SCAN+rVV10": 2.95, "HSE06-D3(BJ)": 3.01, "rev-vdW-DF2": 3.01, "RPBE": 3.99, "ωB97M-V on a cluster": 3.13, "r²SCAN+rVV10 on a finer k-mesh": 2.94}, "agreement": "The slab's 3 methods with dispersion agree on the sign, and span 0.06 eV, or 2% of r²SCAN+rVV10's value. RPBE, without dispersion, has the same sign as r²SCAN+rVV10.", "zero_point_term_to_add_eV": {"r²SCAN+rVV10": 0.02}}, {"quantity": "reverse barrier, for a part of the step", "definition": "The energy of the saddle less that of the path's end.", "eV": {"r²SCAN+rVV10": 1.15, "HSE06-D3(BJ)": 1.09, "rev-vdW-DF2": 1.11, "RPBE": 1.14, "ωB97M-V on a cluster": 1.19, "r²SCAN+rVV10 on a finer k-mesh": 1.14}, "agreement": "The slab's 3 methods with dispersion span 0.06 eV, or 5% of r²SCAN+rVV10's value.", "zero_point_term_to_add_eV": {"r²SCAN+rVV10": -0.1}}, {"quantity": "adsorption energy", "definition": "The energy of the adsorbed complex less that of the reactants apart. It's negative where the gas binds, before it reacts. Only places near the reacting sites were searched.", "eV": {"r²SCAN+rVV10": -0.49, "HSE06-D3(BJ)": -0.44, "rev-vdW-DF2": -0.44, "RPBE": -0.05, "ωB97M-V on a cluster": -0.41, "r²SCAN+rVV10 on a finer k-mesh": -0.49}, "agreement": "The slab's 3 methods with dispersion agree on the sign, and span 0.05 eV, or 10% of r²SCAN+rVV10's value. RPBE, without dispersion, has the same sign as r²SCAN+rVV10.", "zero_point_term_to_add_eV": {"r²SCAN+rVV10": 0.1}}, {"quantity": "reaction energy", "definition": "The energy of the path's end less that of the reactants apart. It's negative where the step releases energy. The product is the minimum in which this path ends, and may not be the lowest.", "eV": {"r²SCAN+rVV10": 1.8, "HSE06-D3(BJ)": 1.93, "rev-vdW-DF2": 1.9, "RPBE": 2.85, "ωB97M-V on a cluster": 1.94, "r²SCAN+rVV10 on a finer k-mesh": 1.8}, "agreement": "The slab's 3 methods with dispersion agree on the sign, and span 0.13 eV, or 7% of r²SCAN+rVV10's value. RPBE, without dispersion, has the same sign as r²SCAN+rVV10.", "zero_point_term_to_add_eV": {"r²SCAN+rVV10": 0.11}}, {"quantity": "reaction energy to the lowest product found", "definition": "The same equation's energy, to the lowest product of a separate search over sites and conformers, which a learned potential proposed and DFT relaxed. No path to that product was calculated. This case's series take this value. Its route or site: directly. In it C82 is bonded to H134, Si96, Si70 and Si94; Si85 is bonded to O133, O109, C83 and C73; O133 is bonded to H135 and Si85; H134 is bonded to C82.", "eV": {"r²SCAN+rVV10": 1.67, "HSE06-D3(BJ)": 1.81, "rev-vdW-DF2": 1.77, "RPBE": 2.71, "r²SCAN+rVV10 on a finer k-mesh": 1.67}, "agreement": "The slab's 3 methods with dispersion agree on the sign, and span 0.14 eV, or 8% of r²SCAN+rVV10's value. RPBE, without dispersion, has the same sign as r²SCAN+rVV10."}], "states": {"about": "All of these are r²SCAN+rVV10's, unless a key names another method. An atom's number is its place in the cell, and a bonded neighbour is any atom within about 1.3 times the sum of the covalent radii, which at a saddle can be a mere contact. Energies count from the surface before the step, with any arriving gas far away. An imaginary wavenumber is from DFT's curvature along a direction that the optimiser's model gave, so its size is roughly a lower limit. Stiff vibrations are the harmonic ones above 1300 cm⁻¹, of the atoms around the reacting bonds alone. A slab's gap and edges are those of the whole thin slab at its k-points, surface states and underside included, so they aren't the material's own. Where a molecule has no bound empty level, its LUMO is a state of its box. The dipole is the whole cell's, and is positive where its positive end is on top. Bader's charges are from VASP's smooth valence density, in basins that critic2 found, and in tests lay up to 0.23 e from those of our DFT code (about 6% of Si's, and 10% of H's). ", "in_order": [{"state": "the surface before the step", "is": "a minimum", "lengths_Å": {"Si85–C83": 1.88}, "stiff_vibrations_per_cm": [3648], "bonded_neighbours_Å": {"C83": "Si95 1.87, Si85 1.88, Si86 1.88, Si71 1.89", "Si85": "O109 1.65, C73 1.87, C83 1.88, C82 1.88"}, "bader_charges_e": {"C83": -2.77, "Si85": 2.89}, "gap_eV": {"r²SCAN+rVV10": 2.78, "HSE06-D3(BJ)": 3.38}, "band_edges_from_the_vacuum_eV": {"r²SCAN+rVV10": {"highest_filled": -5.79, "lowest_empty": -3.01}, "HSE06-D3(BJ)": {"highest_filled": -6.29, "lowest_empty": -2.91}}, "dipole_e_Å": -0.86}, {"state": "the arriving gas", "is": "a molecule of H₂O", "lengths_Å": {"O133–H134": 0.96}, "stiff_vibrations_per_cm": [1629, 3778, 3882], "bonded_neighbours_Å": {"O133": "H134 0.96, H135 0.96", "H134": "O133 0.96"}, "bader_charges_e": {"O133": -1.25, "H134": 0.62}, "homo_lumo_gap_eV": {"r²SCAN+rVV10": 7.19, "HSE06-D3(BJ)": 7.95}}, {"state": "the adsorbed complex", "is": "a minimum off the path, the lowest that was found with the gas whole, which may lie at another site", "energy_eV": -0.49, "lengths_Å": {"O133–H134": 0.98, "O133–H110": 1.61, "H134–O127": 1.83}, "stiff_vibrations_per_cm": [1662, 3006, 3540, 3739], "bonded_neighbours_Å": {"H110": "O109 1.00", "O127": "H128 0.98, Si94 1.67", "O133": "H135 0.97, H134 0.98", "H134": "O133 0.98"}, "bader_charges_e": {"H110": 0.69, "O127": -1.49, "O133": -1.29, "H134": 0.67, "sum over the atoms from the gas": 0.02}, "gap_eV": {"r²SCAN+rVV10": 2.77, "HSE06-D3(BJ)": 3.37}, "dipole_e_Å": -1.0}, {"state": "the path's start", "is": "a minimum", "energy_eV": 1.48, "lengths_Å": {"Si85–O133": 1.94, "C83–H134": 2.63, "O133–H134": 0.99, "Si85–C83": 1.99}, "other_bonds_since_the_reactants": "Si88–O109 formed"}, {"state": "the saddle", "is": "a saddle", "energy_eV": 2.95, "lengths_Å": {"Si85–O133": 1.74, "C83–H134": 1.43, "O133–H134": 1.11, "Si85–C83": 2.65}, "angles_deg": {"H134–O133–Si85": 86, "C83–Si85–O133": 66, "O133–H134–C83": 159, "Si85–C83–H134": 48}, "imaginary_wavenumber_per_cm": 771, "stiff_vibrations_per_cm": [1378, 1932, 3137, 3511], "bonded_neighbours_Å": {"C83": "Si86 1.84, Si95 1.84, Si71 1.85", "Si85": "O109 1.67, O133 1.74, C73 1.86, C82 1.87", "O133": "H135 0.98, H134 1.11, Si85 1.74", "H134": "O133 1.11"}, "bader_charges_e": {"C83": -2.61, "Si85": 2.92, "O133": -1.42, "H134": 0.54, "sum over the atoms from the gas": -0.19}, "gap_eV": {"r²SCAN+rVV10": 2.57, "HSE06-D3(BJ)": 3.17}, "dipole_e_Å": -0.73}, {"state": "the path's end", "is": "a minimum", "energy_eV": 1.8, "lengths_Å": {"Si85–O133": 1.63, "C83–H134": 1.08, "O133–H134": 2.17, "Si85–C83": 2.95}, "stiff_vibrations_per_cm": [2973, 3209, 3427], "bonded_neighbours_Å": {"C83": "H134 1.08, Si95 1.84, Si71 1.85, Si86 1.86", "Si85": "O133 1.63, O109 1.65, C73 1.91, C82 1.93", "O133": "H135 0.98, Si85 1.63", "H134": "C83 1.08"}, "bader_charges_e": {"C83": -2.04, "Si85": 2.96, "O133": -1.5, "H134": -0.09, "sum over the atoms from the gas": -0.89}, "gap_eV": {"r²SCAN+rVV10": 2.73, "HSE06-D3(BJ)": 3.33}, "dipole_e_Å": -0.87}]}, "structures": {"about": "Positions in Å of the reacting groups and the atoms that hold them, with the vacuum along +z. The minima and saddles are r²SCAN+rVV10's. The slab is periodic in its plane, so two bonded atoms may be printed a cell apart.", "the path's start": "Si71 -3.54 6.13 12.80; C73 -0.86 4.66 14.65; C82 -3.56 3.05 14.70; C83 -3.54 6.11 14.71; Si85 -2.61 4.52 15.45; Si86 -2.66 7.67 15.25; Si95 -5.34 6.18 15.21; O109 -1.65 3.54 16.60; O133 -3.45 4.86 17.16; H134 -4.03 5.66 17.25; H135 -4.14 4.12 17.27", "the saddle": "Si71 -3.56 6.16 12.82; C73 -0.85 4.58 14.76; C82 -3.52 3.01 14.74; C83 -3.63 6.30 14.66; Si85 -2.42 4.18 15.69; Si86 -2.67 7.76 15.21; Si95 -5.39 6.22 15.20; O109 -1.81 3.31 16.98; O133 -3.12 5.24 16.87; H134 -3.45 5.87 16.01; H135 -3.90 4.86 17.32", "the path's end": "Si71 -3.59 6.22 12.69; C73 -0.84 4.52 14.80; C82 -3.49 3.03 14.82; C83 -3.66 6.36 14.54; Si85 -2.33 4.12 15.92; Si86 -2.65 7.75 15.26; Si95 -5.36 6.16 15.22; O109 -1.84 3.22 17.21; O133 -2.66 5.44 16.82; H134 -3.14 5.43 14.70; H135 -3.57 5.66 17.10"}, "notes_on_the_results": {"doubts": ["The path's start lies 1.97 eV above the adsorbed complex. No path up to it was converged, so a higher saddle may lie there.", "By the path's start O109 has already moved by over 1 Å, with Si88–O109 formed. No saddle was located for that, and one may lie higher."]}, "run_times": ["search for the step's paths with the learned potential PET-MAD and D3(BJ) (135 atoms): 3,820 s on 16 vCPUs (AMD EPYC).", "starts for a second search with the learned potential PET-MAD and D3(BJ) (135 atoms): 557 s on 8 vCPUs (AMD EPYC).", "searches for saddles and their ends with a learned potential, and not DFT (135 atoms): 86 s on one shared H100.", "single points on a second search's paths with the learned potential PET-MAD and D3(BJ) (135 atoms): 262 s on 4 vCPUs (AMD EPYC).", "search for the lowest product with the learned potential PET-MAD and D3(BJ) (135 atoms): 721 s on 16 vCPUs (AMD EPYC).", "first guesses at the step's saddles with the learned potential PET-MAD and D3(BJ) (135 atoms): 486 s on 16 vCPUs (AMD EPYC).", "relaxations with a learned potential, and not DFT (135 atoms): 60 s on one shared H100.", "checks of the proposed structures with the learned potential PET-MAD and D3(BJ) (135 atoms): 18 s on 8 vCPUs (AMD EPYC).", "single points of a molecule or a capped cluster in HSE06-D3(BJ), ωB97M-V, r²SCAN+rVV10, in a triple-zeta basis, in PySCF, 4 runs (39 to 42 atoms): 502 to 601 s each on 16 vCPUs (AMD EPYC).", "single points of a molecule or a capped cluster in HSE06-D3(BJ), ωB97M-V, r²SCAN+rVV10, in a triple-zeta basis, in PySCF (3 atoms): 12 s on 8 vCPUs (AMD EPYC)."]}